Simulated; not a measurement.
{"formula": "Ba3As14", "space_group": "P2_1/c", "property": "a calculation that gave no result", "of": {"calculation": "the electrons' response", "settings": {"functional": "hse06"}}, "method": {"name": "the electrons' response in HSE06, for the crystal as relaxed in r²SCAN+rVV10", "program": "dft"}, "notes": ["The remaining notes are on the crystal's structure and ground state.", "The gap in r²SCAN+rVV10 is typically 20 to 30% too narrow, by our tests."], "structure": {"cell": {"a": 6.866, "b": 13.671, "c": 12.18, "beta": 124.09}, "sites": [["Ba", "2a", 0, 0, 0], ["Ba", "4e", 0.1816, 0.1565, 0.3742], ["As", "4e", 0.0409, 0.1437, 0.639], ["As", "4e", 0.2587, 0.2213, 0.1322], ["As", "4e", 0.2932, 0.5031, 0.1855], ["As", "4e", 0.3155, 0.079, 0.8724], ["As", "4e", 0.3438, 0.7183, 0.7202], ["As", "4e", 0.3539, 0.686, 0.5265], ["As", "4e", 0.3899, 0.5595, 0.8238]], "relaxed_in": "r²SCAN+rVV10", "starting_structure": "a measured one from the Crystallography Open Database"}, "ground_state": {"method": "r²SCAN+rVV10", "program": "dft", "energy_above_hull_meV_per_atom": 0, "magnetic_order": "none"}, "notes_on_the_results": {"notes": ["It was stopped before it finished."]}, "run_times": {"this_calculation": ["HSE06 single point (34 atoms, 12 k-points): 2.8 min on 16 vCPUs (Intel Xeon).", "HSE06 DFPT permittivity and Born charges with their ground state, unfinished (34 atoms, 12 k-points): 10 h on 32 vCPUs (Intel Xeon).", "Together these used 321 vCPU-hours."]}}